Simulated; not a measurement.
{"formula": "Mn3Ni9Ga3Al", "space_group": "Pm-3m", "property": "orbital make-up of the electronic states", "method": {"name": "r²SCAN, with Löwdin's projections of the states", "program": "our DFT code", "known_error": "In our tests on 61 crystals, our DFT code and VASP agreed within 0.05 eV on a centre and 1 point on a share nine times in ten, but another choice of orbitals often changes a share by 10 to 60% of itself, and typically moves a centre by 0.1 eV, or by 0.3 for an early metal's d and 0.7 for a metal's p."}, "notes": ["Our DFT code projects the states on free atoms' orbitals, made orthogonal by Löwdin's method, and our own script averages over energy, so counts and shares are approximate.", "A shell's centre is the mean energy of the middle 80% of its filled states, over all its element's atoms, and its marks are the means around their 10% and 90% points. Its count includes its share of the bonds, so a formally empty shell has one too.", "Energies are from the Fermi level, and states are counted down to −12 eV, or −17 for Ga 4s, Ga 4p and Al 3p. A shell may have gaps between its marks, so its centre is a mean and needn't be a level. Weight in a distant band can pull a mark far out, and the centre too.", "Densities of states are of both spins, and are converged to about 5%, except beside narrow peaks and in dips. Those at the Fermi level are averaged over about 0.1 eV, so beside a steep edge they take in its tail.", "The rest of the states lies in shells that aren't named, such as most elements' outer s, or in no orbital, as between the atoms. Most metals' empty p shells aren't projected on, so their neighbours' counts and shares take in part of that weight.", "The remaining notes are on the crystal's structure and ground state.", "r²SCAN can give a metal moments that are too large, or that the real one lacks, and can choose the wrong order."], "structure": {"cell": {"a": 5.733}, "sites": [["Mn", "3c", 0, 0.5, 0.5], ["Ni", "1a", 0, 0, 0], ["Ni", "8g", 0.2465, 0.2465, 0.2465], ["Ga", "3d", 0.5, 0, 0], ["Al", "1b", 0.5, 0.5, 0.5]], "relaxed_in": "r²SCAN", "starting_structure": "a calculated one, made by putting other elements into a structure from the Materials Project or the Crystallography Open Database and relaxing it with the learned potential PET-OMat"}, "values": {"filled_shells": {"Mn 3d": {"electrons_per_atom": 5.6, "centre_eV": -3.08, "lower_mark_eV": -4.9, "upper_mark_eV": -1.4}, "Ni 3d": {"electrons_per_atom": 8.9, "centre_eV": -2.32, "lower_mark_eV": -4.0, "upper_mark_eV": -0.9}, "Ga 4s": {"electrons_per_atom": 1.3, "centre_eV": -7.87, "lower_mark_eV": -9.8, "upper_mark_eV": -3.5}, "Ga 4p": {"electrons_per_atom": 2.8, "centre_eV": -4.19, "lower_mark_eV": -6.9, "upper_mark_eV": -1.3}, "Al 3p": {"electrons_per_atom": 2.8, "centre_eV": -3.95, "lower_mark_eV": -6.7, "upper_mark_eV": -1.1}}, "states_at_the_fermi_level_per_eV_per_atom": 0.63, "mean_states_per_eV_per_atom_in_ranges_from_the_fermi_level": {"−1.5 to 0 eV": 0.85, "−0.3 to 0 eV": 0.62, "0 to 0.3 eV": 0.58, "0 to 1.5 eV": 0.49}, "shares_at_the_fermi_level_percent": {"Ni 3d": 70, "Ga 4p": 10, "Mn 3d": 7, "Al 3p": 3, "Ga 4s": 1, "the rest": 9}, "states_at_the_fermi_level_per_eV_per_atom_of_its_element": {"Mn 3d": 0.24, "Ni 3d": 0.78, "Ga 4s": 0.045, "Ga 4p": 0.33, "Al 3p": 0.34}}, "ground_state": {"method": "r²SCAN", "program": "our DFT code", "energy_above_hull_meV_per_atom": 30, "magnetic_order": "ferromagnetic"}, "notes_on_the_results": {"notes": ["Within 1.5 eV of the Fermi level the density of states, per eV and atom and averaged over about 0.1 eV, is highest (2.00) at the lower end of that range. Within 1.5 eV of the Fermi level it is lowest (0.33) at −0.55 eV."]}, "run_times": {"this_property": ["Our DFT code, r²SCAN single point with density of states (16 atoms, 6×6×6 k-mesh, 12×12×12 k-mesh for the density of states, spin-polarised): 51 s on 16 vCPUs (Intel Xeon)."]}}